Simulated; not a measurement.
{"formula": "Sc2Fe5C4", "space_group": "Fmmm", "property": "optical response and colour of a metal", "method": {"name": "r²SCAN", "program": "dft", "known_error": "In our tests on 21 metals, its reflectance near 633 nm missed the measured one by 4 percentage points in the median, but by 19 to 28 in copper, TiN and AuAl₂, and in an earlier test by 38 in VN."}, "notes": ["The spectrum is that of independent particles, without local fields or spin–orbit coupling. The free electrons' damping isn't calculated, but taken as 0.1 eV. The transitions between bands are smeared by 0.1 eV, and their lifetimes, which would smooth peaks and dips, are left out.", "A reflectance is a flat surface's at normal incidence, and the colour is that of its mirror reflection in daylight. They and ε are means over polarisations. The film is free-standing and has that mean ε, and the sunlight is AM1.5G. The sphere is far smaller than the wavelength, and a value for a range is a mean over photon energy.", "These are the figures of the magnetic order that is given, and can change much with that order. The plasma energy and colour can be far off if the moments are false.", "The lowest plasmon is taken as the first energy at which ε₁ rises through zero with an ε₂ under 2, or under 5 if that zero is sharp. The strongest peak of energy loss can lie far higher. Over 8 eV ε₁ often grazes zero, so the plasmon can be many eV wide, and another zero could have counted. Its energy hasn't been tested against measurement.", "The remaining notes are on the crystal's structure and ground state.", "r²SCAN puts the magnetic metals Cr, Fe and Co too low in energy beside many of their compounds, so one that has been made can seem unstable, most of all where that element is among its competing phases.", "r²SCAN can give a metal moments that are too large, or that the real one lacks, and can choose the wrong order."], "caution": "The crystal's structure or ground state is in some doubt; see the notes after the results.", "structure": {"cell": {"a": 4.783, "b": 9.418, "c": 9.988}, "sites": [["Sc", "8i", 0, 0, 0.3456], ["Fe", "4a", 0, 0, 0], ["Fe", "8e", 0.25, 0.25, 0], ["Fe", "8f", 0.25, 0.25, 0.25], ["C", "16m", 0, 0.1492, 0.1391]], "relaxed_in": "r²SCAN", "starting_structure": "a calculated one from the Open Quantum Materials Database"}, "values": {"unscreened_plasma_energy_of_free_electrons_eV": 3.14, "least_unscreened_plasma_energy_over_polarisations_eV": 2.65, "polarisation_of_plasmon_and_onset": "along b", "lowest_plasmon_eV": 11.47, "interband_onset_eV": null, "reflectance_percent": {"450 nm": 49, "550 nm": 50, "633 nm": 52, "650 nm": 52}, "permittivity_at_633_nm": {"ε1": 6.5, "ε2": 22}, "interband_ε2": {"0.5 eV": 41, "0.75 eV": 29, "1 eV": 27, "1.25 eV": 22, "1.5 eV": 22, "2 eV": 22, "3 eV": 15, "5 eV": 9.8}, "colour_CIELAB": {"L*": 76, "a*": 1, "b*": 2, "C*": 2}, "sunlight_absorbed_by_an_opaque_piece_percent": 47, "daylight_through_a_10_nm_film_percent": 23, "width_of_hyperbolic_range_eV": 0.0, "absorption_of_a_small_sphere_in_water_um2_per_um3": {"400 to 700 nm": 13, "700 to 1350 nm": 5.2}, "mean_interband_ε2_from_800_to_2500_nm": 27}, "ground_state": {"method": "r²SCAN", "program": "dft", "energy_above_hull_meV_per_atom": 192, "magnetic_order": "ferrimagnetic", "kind_of_order_is_decided_in_this_method": false}, "notes_on_the_results": {"notes": ["The free electrons' plasma energy is 3.14 eV (3.3 along a, 3.4 along b and 2.7 along c). The plasmon is given for light polarised along b, where the crystal conducts best. That polarisation's ε₁ first rises through zero at 0.73 eV, but with an ε₂ of 28 that is too damped to count as a plasmon. The lowest zero that is sharp, or has little loss, is the plasmon at 11.47 eV.", "For light polarised along b, the ε₂ of the transitions between bands is already over 1 at 0.3 eV, the lowest energy that is looked at, so no onset is given. A clear window, in which it stays under 1 just above the plasmon, is looked for only where the plasmon lies under 5 eV.", "At 633 nm, by axis, ε is 6.0 + 16i along a, −1.4 + 21i along b and 15 + 29i along c. Depending on the polarisation, it reflects 45% along a, 56% along b and 55% along c, a contrast of 11 points.", "The absorption of a small sphere of it in water has no strong, clear peak between 0.5 and 5 eV, but rises to 46 μm² per μm³ by 5 eV. The sphere's plasmon needs ε₁ near −3.5 and a small ε₂.", "From 2.88 eV to 4.29 eV, ε₁ is negative for one polarisation and positive for another, and that is the widest of several such stretches. But to count as hyperbolic it has to be larger in size than ε₂ in both, and no such range is 0.05 eV wide. Within that stretch it comes nearest at 3.48 eV, where ε is −2.1 + 13i along a, 3.4 + 9.2i along b and −1.4 + 14i along c.", "The remaining notes are on the crystal's structure and ground state.", "The magnetic order is undecided, since the lowest states are too close to rank with confidence."]}, "run_times": {"this_property": ["r²SCAN single point with independent-particle optics (11 atoms, 864 k-points, 432-point k-mesh for the optics, 137 bands, k·p interpolation between the k-points, spin-polarised): 68 s on 16 vCPUs (AMD EPYC)."]}}